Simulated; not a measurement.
{"formula": "RuIr2Cu", "space_group": "P4/mmm", "property": "electric field gradients and quadrupole couplings", "method": {"name": "r²SCAN", "program": "dft", "known_error": "These runs use's own PAW data, which differ from the ground state's."}, "notes": ["The gradients are for atoms at rest. Vzz is the tensor's principal value of largest size. A coupling is the size of eQVzz/h, for the isotope's tabulated quadrupole moment Q (Stone, IAEA, INDC(NDS)-0833, 2021).", "Spin–orbit coupling is left out, which can move the gradients at and beside Ir. In our tests it moved some heavy elements' by next to nothing, and Bi's in Bi₂Se₃ by over half."], "caution": "Some of these results are doubtful; see the notes after them.", "values": {"sites": {"Ru": {"Vzz_1e21_V_per_m2": -2.84, "asymmetry": 0.0, "isotope": "101Ru", "quadrupole_coupling_size_MHz": 31.6, "highest_NQR_line_MHz": 9.48}, "Ir": {"Vzz_1e21_V_per_m2": 10.1, "asymmetry": 0.0, "Vzz_axis": "along c", "isotope": "191Ir", "quadrupole_coupling_size_MHz": 199, "highest_NQR_line_MHz": 99.3}, "Cu": {"Vzz_1e21_V_per_m2": 0.83, "asymmetry": 0.0, "isotope": "63Cu", "quadrupole_coupling_size_MHz": 4.41, "highest_NQR_line_MHz": 2.21}}}, "structure": {"cell": {"a": 2.706, "c": 7.335}, "sites": [["Ru", "1a", 0, 0, 0], ["Ir", "2h", 0.5, 0.5, 0.2511], ["Cu", "1b", 0, 0, 0.5]], "relaxed_in": "r²SCAN", "starting_structure": "a calculated one from the Alexandria database"}, "ground_state": {"method": "r²SCAN", "program": "dft", "energy_above_hull_meV_per_atom": 69, "magnetic_order": "none"}, "notes_on_the_results": {"notes": ["By Löwdin's projections in the DFT code, Ir's d orbitals hold 7.95 electrons, and dxy + dx²−y² − (dxz + dyz)/2 − dz² is −0.06, with z along the axis of Vzz. These counts move charge from anions to cations, so they compare only between sites with like neighbours, and to about 0.03 electron. A positive imbalance makes Vzz more positive, but uneven p orbitals, which aren't counted, often outweigh it.", "The gradient at Ir is less sure than the known error says.", "At Ru and Cu, a coarser mesh of k-points may change the gradient by up to a quarter, or by 0.04 × 10²¹ V/m² where it is small."]}, "run_times": {"this_property": ["r²SCAN single point with electric field gradients (4 atoms, 18,502 k-points): 2.9 min on 4 vCPUs (Intel Xeon).", "r²SCAN single point with electric field gradients on a coarser k-mesh as a check (4 atoms, 7,056 k-points): 28 s on 4 vCPUs (Intel Xeon).", "r²SCAN single point (4 atoms, 3,888 k-points): 28 s on 4 vCPUs (AMD EPYC).", "Together these used 15 vCPU-minutes."]}}